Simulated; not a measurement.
{"material": "SrHfO₃/LaScO₃ on SrHfO₃(001)", "family": "junctions of perovskite oxides", "design": {"substrate": "SrHfO3", "face": "001", "first": "SrHfO3", "second": "LaScO3"}, "junction": "SrHfO₃/LaScO₃ on SrHfO₃(001)", "structure": "perovskite", "substrate": "SrHfO₃", "face": "(001)", "method": {"program": "dft", "version": "0.2.0 for most permittivities and relaxations of superlattices", "settings": "PAW at 520 eV. Each layer is relaxed in r²SCAN as a strained bulk crystal. Its band edges are those of a dielectric-dependent hybrid, which is PBE0 with its share of exact exchange set once to the inverse of the layer's electronic permittivity in r²SCAN. r²SCAN adds the shifts from a finer k-mesh and from spin–orbit coupling. The potentials at the atoms of an r²SCAN superlattice line up the two layers, whose middles are held while the interfaces relax, and the barriers are the mean of its two interfaces'."}, "check_against_measurements": {"summary": "The barrier for holes was compared with five measured junctions (Schafranek et al., 2011; Treske et al., 2015; Baniecki et al., 2017; Kim et al., 2019; Hoffmann et al., 2026), which are too few for a verdict. Two of the five are photoemission values that their authors think 0.3 and 0.4 eV too small, and two more junctions were left out since laboratories disagree. Its mean error was 0.58 eV in a value, more than the measured values' mean size of 0.34 eV, and 0.43 eV in a change between two junctions, which beats predicting no change (0.73 eV) only through one of the five. Two barriers calculated as 1.1 eV were measured as 0.16 and 0.30 eV, and one calculated as −0.54 eV as 0.15 eV. HSE06, which hadn't been chosen beforehand, did better on the same five, with 0.37 eV in a value and 0.16 eV in a change. The barrier for electrons did worse than predicting no change, with a mean error of 1.2 eV on six junctions, whose values were derived from valence offsets and gaps, or from tunnelling fits that their authors call underestimates (Kim et al., 2017 and 2019; Cho et al., 2021). Alloys and the gaps are unchecked.", "properties": {"barrier for holes": {"bar": "missed, with too few cases, an error in a change of 0.43 eV, against a bar of 0.35 and 0.73 for predicting no change, and an error in a value of 0.58 eV, against a bar of 0.17", "least_change_taken_as_resolved": "0.75 eV"}}, "failed": {"barrier for electrons": "an error in a change of 0.83 eV, against a bar of 0.13 and 0.27 for predicting no change"}}, "warnings": "An alloy is one small ordered cell, the interfaces are undoped, and the atoms don't vibrate. Whether a layer could be grown, or would relax its strain, separate or take another structure, is untested. Each bulk layer keeps a centre of inversion, so a ferroelectric is calculated unpolarised. The superlattice's free planes can polarise. In five junctions with a titanate, barring their moves in the plane changed the r²SCAN line-up by up to 0.05 eV. Relaxed in the DFT code's r²SCAN, eleven alloys' lattice constants lay from 0.1% below to 0.8% above the interpolated ones, so an alloy's strains can be out by that much. Two B cations in equal amounts are in rock-salt order, whose gap may be far from a random alloy's. The layers share an AO plane at one interface and a BO₂ plane at the other, and the barriers are the mean of the two. Those planes leave no charge even where the cations' valences differ, so any electron gas is left out.", "definitions": "The barrier for electrons is the second layer's conduction edge less the first's, and that for holes is the first's valence edge less the second's. Of the four methods, the last is the result, and the only one that the check against measurements speaks of. The substrate only sets the lattice in the plane. Strain is positive under tension, against a lattice that in an alloy is interpolated linearly between calculated ones.", "barriers_from_the_first_layer_into_the_second_eV": {"r²SCAN": {"electrons": -0.068, "holes": -0.283}, "HSE06": {"electrons": 0.246, "holes": -0.341}, "dielectric-dependent hybrid": {"electrons": 0.107, "holes": -0.506}, "that hybrid with spin–orbit coupling": {"electrons": 0.173, "holes": -0.478}}, "calculated_alignment": "staggered (type II)", "layers": [{"material": "SrHfO₃", "is_an_ordered_model_of_an_alloy": false, "strains_along_the_cell_vectors_in_the_plane_percent": [0.0, 0.0], "principal_strains_in_the_plane_percent": [0.0, 0.0], "strain_along_the_growth_percent": -0.1, "mean_bonds_A": {"Hf–O": 2.082}, "mean_B_O_B_angles_degrees": {"in the plane": 158.0, "across the plane": 157.3}, "electronic_permittivity_r2scan": 4.08, "share_of_exact_exchange": 0.245, "orbitals_of_the_edges_r2scan": {"valence": {"O 2p": 0.979, "Hf 5p": 0.009, "Hf 4f": 0.009}, "conduction": {"O 2p": 0.023, "Hf 5d": 0.977}}, "gap_eV": {"r²SCAN": 4.762, "HSE06": 5.842, "dielectric-dependent hybrid": 6.542, "that hybrid with spin–orbit coupling": 6.437}, "structure_before_relaxing_A": {"symbols": ["O", "O", "O", "O", "O", "O", "O", "O", "O", "O", "O", "O", "Hf", "Hf", "Hf", "Hf", "Sr", "Sr", "Sr", "Sr"], "cell": [[5.78, 0.0, 0.0], [0.0, 5.78, 0.0], [0.0, 0.0, 8.174]], "positions": [[1.3005, 1.5895, -0.204354], [4.1905, 1.3005, 0.204354], [1.5895, 4.4795, -0.204354], [4.4795, 4.1905, 0.204354], [0.288995, 0.0, 2.0435], [2.601005, 2.89, 2.0435], [1.3005, 1.5895, 4.291354], [4.1905, 1.3005, 3.882646], [1.5895, 4.4795, 4.291354], [4.4795, 4.1905, 3.882646], [-0.288995, 0.0, 6.1305], [3.178995, 2.89, 6.1305], [0.0, 0.0, 0.0], [2.89, 2.89, 0.0], [0.0, 0.0, 4.087], [2.89, 2.89, 4.087], [2.89, 0.0, 2.0435], [0.0, 2.89, 2.0435], [2.89, 0.0, 6.1305], [0.0, 2.89, 6.1305]]}, "structure_after_relaxing_A": {"symbols": ["O", "O", "O", "O", "O", "O", "O", "O", "O", "O", "O", "O", "Hf", "Hf", "Hf", "Hf", "Sr", "Sr", "Sr", "Sr"], "cell": [[5.78, 0.0, 0.0], [0.0, 5.78, 0.0], [0.0, 0.0, 8.165971]], "positions": [[1.258834, 1.631939, 7.868337], [4.148834, 1.258061, 0.297634], [1.631166, 4.521939, 7.868337], [4.521166, 4.148061, 0.297634], [0.401186, 0.085236, 2.041493], [2.488814, 2.975236, 2.041493], [1.258834, 1.631939, 4.380619], [4.148834, 1.258061, 3.785352], [1.631166, 4.521939, 4.380619], [4.521166, 4.148061, 3.785352], [5.378814, -0.085236, 6.124478], [3.291186, 2.804764, 6.124478], [0.0, -0.0, 0.0], [2.89, 2.89, 0.0], [0.0, -0.0, 4.082985], [2.89, 2.89, 4.082985], [2.920669, -0.14694, 2.041493], [-0.030669, 2.74306, 2.041493], [2.859331, 0.14694, 6.124478], [0.030669, 3.03694, 6.124478]]}}, {"material": "LaScO₃", "is_an_ordered_model_of_an_alloy": false, "strains_along_the_cell_vectors_in_the_plane_percent": [0.82, 0.82], "principal_strains_in_the_plane_percent": [0.82, 0.82], "strain_along_the_growth_percent": -0.76, "mean_bonds_A": {"Sc–O": 2.112}, "mean_B_O_B_angles_degrees": {"in the plane": 149.6, "across the plane": 146.5}, "electronic_permittivity_r2scan": 4.63, "share_of_exact_exchange": 0.216, "orbitals_of_the_edges_r2scan": {"valence": {"O 2p": 0.959, "La 5p": 0.011, "La 5d": 0.02, "La 4f": 0.006}, "conduction": {"O 2p": 0.021, "Sc 3d": 0.629, "La 5d": 0.096, "La 4f": 0.253}}, "gap_eV": {"r²SCAN": 4.41, "HSE06": 5.746, "dielectric-dependent hybrid": 6.143, "that hybrid with spin–orbit coupling": 6.132}, "structure_before_relaxing_A": {"symbols": ["O", "O", "O", "O", "O", "O", "O", "O", "O", "O", "O", "O", "Sc", "Sc", "Sc", "Sc", "La", "La", "La", "La"], "cell": [[5.78, 0.0, 0.0], [0.0, 5.78, 0.0], [0.0, 0.0, 8.067382]], "positions": [[1.3005, 1.5895, -0.201702], [4.1905, 1.3005, 0.201702], [1.5895, 4.4795, -0.201702], [4.4795, 4.1905, 0.201702], [0.288976, 0.0, 2.016846], [2.601024, 2.89, 2.016846], [1.3005, 1.5895, 4.235393], [4.1905, 1.3005, 3.831989], [1.5895, 4.4795, 4.235393], [4.4795, 4.1905, 3.831989], [-0.288976, 0.0, 6.050537], [3.178976, 2.89, 6.050537], [0.0, 0.0, 0.0], [2.89, 2.89, 0.0], [0.0, 0.0, 4.033691], [2.89, 2.89, 4.033691], [2.89, 0.0, 2.016846], [0.0, 2.89, 2.016846], [2.89, 0.0, 6.050537], [0.0, 2.89, 6.050537]]}, "structure_after_relaxing_A": {"symbols": ["O", "O", "O", "O", "O", "O", "O", "O", "O", "O", "O", "O", "Sc", "Sc", "Sc", "Sc", "La", "La", "La", "La"], "cell": [[5.78, 0.0, 0.0], [0.0, 5.78, 0.0], [0.0, 0.0, 8.045008]], "positions": [[1.191847, 1.706589, 7.62453], [4.081847, 1.183411, 0.420477], [1.698153, 4.596589, 7.62453], [4.588153, 4.073411, 0.420477], [0.576651, 0.186696, 2.011252], [2.313349, 3.076696, 2.011252], [1.191847, 1.706589, 4.442981], [4.081847, 1.183411, 3.602027], [1.698153, 4.596589, 4.442981], [4.588153, 4.073411, 3.602027], [5.203349, -0.186696, 6.033756], [3.466651, 2.703304, 6.033756], [-0.0, 0.0, -0.0], [2.89, 2.89, -0.0], [0.0, 0.0, 4.022504], [2.89, 2.89, 4.022504], [2.941323, -0.236869, 2.011252], [-0.051323, 2.653131, 2.011252], [2.838677, 0.236869, 6.033756], [0.051323, 3.126869, 6.033756]]}}], "superlattice": {"thicknesses_A": {"LaScO₃": 22.1, "SrHfO₃": 26.5}, "atoms_held": [1, 3, 6, 8, 11, 14, 17, 20, 23, 26, 29, 31, 34, 36, 39, 42, 45, 48, 51, 53, 56, 59, 63, 66, 70, 73, 76, 79, 82, 85, 89, 92, 95, 98, 102, 105, 108, 111, 115, 118], "structure_before_relaxing_A": {"symbols": ["O", "O", "O", "O", "O", "O", "O", "O", "O", "O", "O", "O", "O", "O", "O", "O", "O", "O", "O", "O", "O", "O", "O", "O", "O", "O", "O", "O", "O", "O", "O", "O", "O", "Sc", "Sc", "Sc", "Sc", "Sc", "Sc", "Sc", "Sc", "Sc", "Sc", "Sc", "La", "La", "La", "La", "La", "La", "La", "La", "La", "La", "La", "O", "O", "O", "O", "O", "O", "O", "O", "O", "O", "O", "O", "O", "O", "O", "O", "O", "O", "O", "O", "O", "O", "O", "O", "O", "O", "O", "O", "O", "O", "O", "O", "O", "O", "O", "O", "O", "O", "O", "Hf", "Hf", "Hf", "Hf", "Hf", "Hf", "Hf", "Hf", "Hf", "Hf", "Hf", "Hf", "Hf", "Sr", "Sr", "Sr", "Sr", "Sr", "Sr", "Sr", "Sr", "Sr", "Sr", "Sr", "Sr", "Sr"], "cell": [[5.78, 0.0, 0.0], [0.0, 5.78, 0.0], [0.0, 0.0, 48.663178]], "positions": [[1.191847, 1.706589, 48.2427], [1.191847, 1.706589, 7.62453], [1.191847, 1.706589, 15.669538], [4.081847, 1.183411, 8.465485], [4.081847, 1.183411, 16.510493], [1.698153, 4.596589, 48.2427], [1.698153, 4.596589, 7.62453], [1.698153, 4.596589, 15.669538], [4.588153, 4.073411, 8.465485], [4.588153, 4.073411, 16.510493], [0.576651, 0.186696, 2.011252], [0.576651, 0.186696, 10.05626], [0.576651, 0.186696, 18.101268], [2.313349, 3.076696, 2.011252], [2.313349, 3.076696, 10.05626], [2.313349, 3.076696, 18.101268], [1.191847, 1.706589, 4.442981], [1.191847, 1.706589, 12.487989], [1.191847, 1.706589, 20.532997], [4.081847, 1.183411, 3.602027], [4.081847, 1.183411, 11.647035], [4.081847, 1.183411, 19.692043], [1.698153, 4.596589, 4.442981], [1.698153, 4.596589, 12.487989], [1.698153, 4.596589, 20.532997], [4.588153, 4.073411, 3.602027], [4.588153, 4.073411, 11.647035], [4.588153, 4.073411, 19.692043], [5.203349, 5.593304, 6.033756], [5.203349, 5.593304, 14.078764], [3.466651, 2.703304, 6.033756], [3.466651, 2.703304, 14.078764], [3.466651, 2.703304, 22.123772], [0.0, 0.0, 0.0], [0.0, 0.0, 8.045008], [0.0, 0.0, 16.090016], [2.89, 2.89, 8.045008], [2.89, 2.89, 16.090016], [0.0, 0.0, 4.022504], [0.0, 0.0, 12.067512], [0.0, 0.0, 20.11252], [2.89, 2.89, 4.022504], [2.89, 2.89, 12.067512], [2.89, 2.89, 20.11252], [2.941323, 5.543131, 2.011252], [2.941323, 5.543131, 10.05626], [2.941323, 5.543131, 18.101268], [5.728677, 2.653131, 2.011252], [5.728677, 2.653131, 10.05626], [5.728677, 2.653131, 18.101268], [2.838677, 0.236869, 6.033756], [2.838677, 0.236869, 14.078764], [0.051323, 3.126869, 6.033756], [0.051323, 3.126869, 14.078764], [0.051323, 3.126869, 22.123772], [1.258834, 1.631939, 23.867631], [1.258834, 1.631939, 32.033602], [1.258834, 1.631939, 40.199573], [4.148834, 1.258061, 24.462899], [4.148834, 1.258061, 32.62887], [4.148834, 1.258061, 40.794841], [4.148834, 1.258061, 0.297634], [1.631166, 4.521939, 23.867631], [1.631166, 4.521939, 32.033602], [1.631166, 4.521939, 40.199573], [4.521166, 4.148061, 24.462899], [4.521166, 4.148061, 32.62887], [4.521166, 4.148061, 40.794841], [4.521166, 4.148061, 0.297634], [0.401186, 0.085236, 26.206758], [0.401186, 0.085236, 34.372729], [0.401186, 0.085236, 42.5387], [2.488814, 2.975236, 26.206758], [2.488814, 2.975236, 34.372729], [2.488814, 2.975236, 42.5387], [1.258834, 1.631939, 28.545884], [1.258834, 1.631939, 36.711855], [1.258834, 1.631939, 44.877826], [4.148834, 1.258061, 27.950617], [4.148834, 1.258061, 36.116588], [4.148834, 1.258061, 44.282559], [1.631166, 4.521939, 28.545884], [1.631166, 4.521939, 36.711855], [1.631166, 4.521939, 44.877826], [4.521166, 4.148061, 27.950617], [4.521166, 4.148061, 36.116588], [4.521166, 4.148061, 44.282559], [5.378814, 5.694764, 22.123772], [5.378814, 5.694764, 30.289743], [5.378814, 5.694764, 38.455714], [5.378814, 5.694764, 46.621685], [3.291186, 2.804764, 30.289743], [3.291186, 2.804764, 38.455714], [3.291186, 2.804764, 46.621685], [0.0, 0.0, 24.165265], [0.0, 0.0, 32.331236], [0.0, 0.0, 40.497207], [2.89, 2.89, 24.165265], [2.89, 2.89, 32.331236], [2.89, 2.89, 40.497207], [2.89, 2.89, 0.0], [0.0, 0.0, 28.24825], [0.0, 0.0, 36.414221], [0.0, 0.0, 44.580192], [2.89, 2.89, 28.24825], [2.89, 2.89, 36.414221], [2.89, 2.89, 44.580192], [2.920669, 5.63306, 26.206758], [2.920669, 5.63306, 34.372729], [2.920669, 5.63306, 42.5387], [5.749331, 2.74306, 26.206758], [5.749331, 2.74306, 34.372729], [5.749331, 2.74306, 42.5387], [2.859331, 0.14694, 22.123772], [2.859331, 0.14694, 30.289743], [2.859331, 0.14694, 38.455714], [2.859331, 0.14694, 46.621685], [0.030669, 3.03694, 30.289743], [0.030669, 3.03694, 38.455714], [0.030669, 3.03694, 46.621685]]}, "structure_after_relaxing_A": {"symbols": ["O", "O", "O", "O", "O", "O", "O", "O", "O", "O", "O", "O", "O", "O", "O", "O", "O", "O", "O", "O", "O", "O", "O", "O", "O", "O", "O", "O", "O", "O", "O", "O", "O", "Sc", "Sc", "Sc", "Sc", "Sc", "Sc", "Sc", "Sc", "Sc", "Sc", "Sc", "La", "La", "La", "La", "La", "La", "La", "La", "La", "La", "La", "O", "O", "O", "O", "O", "O", "O", "O", "O", "O", "O", "O", "O", "O", "O", "O", "O", "O", "O", "O", "O", "O", "O", "O", "O", "O", "O", "O", "O", "O", "O", "O", "O", "O", "O", "O", "O", "O", "O", "Hf", "Hf", "Hf", "Hf", "Hf", "Hf", "Hf", "Hf", "Hf", "Hf", "Hf", "Hf", "Hf", "Sr", "Sr", "Sr", "Sr", "Sr", "Sr", "Sr", "Sr", "Sr", "Sr", "Sr", "Sr", "Sr"], "cell": [[5.78, 0.0, 0.0], [0.0, 5.78, 0.0], [0.0, 0.0, 48.663178]], "positions": [[1.205565, 1.724051, 48.378819], [1.191847, 1.706589, 7.62453], [1.188548, 1.70631, 15.6636], [4.081847, 1.183411, 8.465485], [4.07565, 1.177539, 16.508386], [1.72063, 4.595356, 48.380042], [1.698153, 4.596589, 7.62453], [1.697045, 4.596575, 15.668536], [4.588153, 4.073411, 8.465485], [4.585876, 4.073325, 16.517699], [0.554752, 0.184841, 2.021357], [0.576651, 0.186696, 10.05626], [0.570975, 0.187084, 18.096902], [2.344912, 3.053813, 2.010989], [2.313349, 3.076696, 10.05626], [2.320946, 3.06154, 18.092893], [1.190221, 1.716523, 4.435741], [1.191847, 1.706589, 12.487989], [1.147635, 1.723783, 20.491546], [4.081251, 1.189767, 3.604899], [4.081847, 1.183411, 11.647035], [4.082339, 1.193617, 19.693222], [1.707862, 4.6059, 4.428812], [1.698153, 4.596589, 12.487989], [1.61863, 4.523453, 20.477556], [4.590767, 4.07282, 3.606763], [4.588153, 4.073411, 11.647035], [4.56429, 4.074078, 19.736354], [5.203402, 5.592409, 6.034165], [5.203349, 5.593304, 14.078764], [3.46746, 2.704225, 6.035479], [3.466651, 2.703304, 14.078764], [3.419204, 2.783786, 22.163876], [0.026306, -0.001892, -0.035106], [0.0, 0.0, 8.045008], [-0.002951, 0.001631, 16.090297], [2.89, 2.89, 8.045008], [2.888365, 2.887935, 16.090165], [-0.005855, 0.000992, 4.020424], [0.0, 0.0, 12.067512], [0.003841, -0.002036, 20.1044], [2.900376, 2.897948, 4.035689], [2.89, 2.89, 12.067512], [2.858132, 2.875485, 20.104142], [2.920944, 5.572172, 2.0115], [2.941323, 5.543131, 10.05626], [2.935564, 5.543064, 18.107919], [5.730746, 2.650445, 2.010153], [5.728677, 2.653131, 10.05626], [5.722824, 2.658326, 18.114653], [2.838505, 0.237545, 6.036639], [2.838677, 0.236869, 14.078764], [0.053654, 3.127448, 6.035383], [0.051323, 3.126869, 14.078764], [0.035943, 3.12192, 22.031788], [1.212075, 1.679508, 23.793099], [1.258834, 1.631939, 32.033602], [1.259728, 1.631919, 40.195221], [4.130705, 1.254579, 24.510024], [4.148834, 1.258061, 32.62887], [4.147523, 1.259604, 40.791738], [4.109501, 1.260021, 0.429003], [1.604528, 4.508528, 23.822109], [1.631166, 4.521939, 32.033602], [1.629752, 4.521407, 40.196233], [4.519363, 4.146322, 24.499654], [4.521166, 4.148061, 32.62887], [4.519483, 4.148842, 40.792828], [4.530146, 4.117146, 0.427679], [0.424074, 0.102281, 26.204802], [0.401186, 0.085236, 34.372729], [0.401059, 0.090665, 42.537819], [2.472841, 2.976365, 26.205892], [2.488814, 2.975236, 34.372729], [2.485588, 2.977461, 42.536017], [1.262425, 1.631726, 28.553811], [1.258834, 1.631939, 36.711855], [1.259394, 1.642009, 44.879694], [4.155719, 1.266042, 27.948487], [4.148834, 1.258061, 36.116588], [4.147567, 1.267586, 44.272046], [1.630465, 4.522205, 28.54617], [1.631166, 4.521939, 36.711855], [1.633963, 4.526649, 44.87503], [4.514937, 4.158009, 27.943804], [4.521166, 4.148061, 36.116588], [4.516198, 4.154945, 44.269634], [5.316903, 5.612094, 22.165298], [5.3802, 5.694964, 30.288007], [5.378814, 5.694764, 38.455714], [5.36007, 5.675614, 46.611346], [3.292056, 2.807261, 30.288576], [3.291186, 2.804764, 38.455714], [3.311768, 2.798237, 46.621617], [-0.023416, 0.017674, 24.161027], [0.0, 0.0, 32.331236], [0.000288, 0.001784, 40.502016], [2.89886, 2.896041, 24.160704], [2.89, 2.89, 32.331236], [2.889549, 2.89156, 40.493743], [2.862926, 2.893118, -0.035049], [0.004295, 0.001076, 28.246583], [0.0, 0.0, 36.414221], [-0.006491, 0.009548, 44.596722], [2.887682, 2.887798, 28.247536], [2.89, 2.89, 36.414221], [2.891515, 2.896403, 44.566009], [2.924408, 5.621659, 26.231366], [2.920669, 5.63306, 34.372729], [2.917796, 5.635092, 42.536708], [5.743513, 2.741547, 26.220231], [5.749331, 2.74306, 34.372729], [5.748494, 2.744324, 42.537651], [2.837112, 0.179729, 22.061807], [2.860479, 0.146589, 30.295566], [2.859331, 0.14694, 38.455714], [2.85985, 0.157706, 46.601028], [0.030774, 3.037981, 30.295931], [0.030669, 3.03694, 38.455714], [0.037727, 3.071741, 46.607384]]}}, "run_times": ["r²SCAN relaxation of a strained layer in the DFT code, 4 runs (20 atoms): 41 to 96 s each on 16 vCPUs (AMD EPYC, Intel Xeon).", "r²SCAN bands and permittivity of a strained layer in the DFT code, 2 runs (20 atoms): 81 to 124 s each on 16 vCPUs (AMD EPYC, Intel Xeon).", "r²SCAN, HSE06, dielectric-dependent hybrid and spin–orbit levels of a strained layer in the DFT code, 2 runs (20 atoms): 148 to 177 s each on 16 vCPUs (AMD EPYC).", "r²SCAN relaxation of the superlattice (120 atoms): 377 s on 16 vCPUs (Intel Xeon)."]}